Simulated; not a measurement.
{"formula": "ZrIrZnAl", "space_group": "F-43m", "property": "Bader charges", "method": {"name": "r²SCAN, with Bader's analysis of the density", "program": "our DFT code", "known_error": "In our tests on over 100 crystals, our DFT code's and VASP's mean charges of an element differed by 0.01 e in the median, and by about 0.3 e at most, in perchlorates, where our DFT code's match a calculation with all the electrons."}, "notes": ["A Bader charge is not an oxidation state: in a salt it's usually smaller, and in an alloy it also counts how the atoms share the space.", "Our own script averages the atoms' charges, and gives any maximum of the density on a bond between two like atoms of a non-metal or metalloid to those atoms.", "The values leave out spin–orbit coupling.", "The remaining notes are on the crystal's structure and ground state.", "In an intermetallic compound, boride, carbide or silicide of a transition metal, the gap in r²SCAN can be too wide as well as too narrow."], "structure": {"cell": {"a": 6.339}, "sites": [["Zr", "4a", 0, 0, 0], ["Ir", "4c", 0.25, 0.25, 0.25], ["Zn", "4d", 0.75, 0.75, 0.75], ["Al", "4b", 0.5, 0.5, 0.5]], "relaxed_in": "r²SCAN", "starting_structure": "a calculated one from the Alexandria database"}, "values": {"mean_charges_e": {"Zr": 1.55, "Ir": -2.85, "Zn": -0.25, "Al": 1.55}, "mean_basin_volumes_Å3": {"Zr": 12.9, "Ir": 28.0, "Zn": 14.7, "Al": 8.2}}, "ground_state": {"method": "r²SCAN", "program": "our DFT code", "energy_above_hull_meV_per_atom": 75, "magnetic_order": "none"}, "run_times": {"this_property": ["Our DFT code, r²SCAN single point with Bader charges (4 atoms, 9×9×9 k-mesh): 11 s on 4 vCPUs (Intel Xeon)."]}}